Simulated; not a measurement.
{"formula": "CaZn(CO3)2", "space_group": "R-3", "property": "surface energy and band edges", "of": {"face": "(0 0 0 1)", "termination": "half a plane of Zn, with CO3 at 1.23 Å beneath it as cut"}, "method": {"name": "r²SCAN on a slab, with HSE06 for the band edges that are marked so", "program": "dft", "known_error": "In our tests on ten faces, ionisation energies were on average 0.4 eV off in HSE06 and 0.8 in r²SCAN, and up to 1.1 and 1.7 too low (MgO), and seven faces' affinities 0.3 and 0.4 eV off on average, and up to 0.9 and 1.2; the surface energy is untested."}, "notes": ["The band edges are the crystal's own, and leave out the face's states in the gap.", "The cut leaves half of one plane on each side, and a face that ends in a whole plane can have very different values.", "The cut breaks 15.0 Zn–O (2.10 Å) bonds per nm², for the two new faces together.", "The slab is bare and stoichiometric. A learned potential (PET-OMat) chose its cut and starting positions, from which r²SCAN relaxed it, with its middle held. A reconstruction may have been missed.", "The remaining notes are on the crystal's structure and ground state.", "The gap in r²SCAN is typically 20 to 30% too narrow, by our tests."], "caution": "Some of these results are doubtful; see the notes after them.", "structure": {"cell": {"a": 4.812, "c": 16.017}, "sites": [["Ca", "3a", 0, 0, 0], ["Zn", "3b", 0, 0, 0.5], ["C", "6c", 0, 0, 0.2423], ["O", "18f", 0.0275, 0.2799, 0.2436]], "relaxed_in": "r²SCAN", "starting_structure": "a calculated one from the Materials Project", "slab": {"atoms": 80, "thickness_A": 21.4, "surface_cell": {"a": 4.81, "b": 8.33, "gamma": 90.0}}}, "values": {"surface_energy_J_per_m2": 0.74, "ionisation_energy_eV": 6.59, "electron_affinity_eV": 1.79, "ionisation_energy_hse06_eV": 7.53, "electron_affinity_hse06_eV": 1.35, "gap_at_face_eV": 4.66, "empty_surface_states_below_conduction_bottom_eV": 0.14, "tensile_surface_stress_averaged_over_directions_N_per_m": -0.5, "outer_atoms_move_out_from_slab_middle_A": {"Zn": -0.43}}, "ground_state": {"method": "r²SCAN", "program": "dft", "energy_above_hull_meV_per_atom": 1, "magnetic_order": "none"}, "notes_on_the_results": {"notes": ["Relaxing moves O atoms by up to 1.2 Å, so the values are of a face that has rearranged, and may no longer end as it was cut."]}, "run_times": {"this_property": ["The learned potential PET-OMat, first guess at the structure, which DFT may not use (10 atoms): 9 s on 4 vCPUs (Intel Xeon).", "The learned potential PET-OMat, screening and relaxations of candidate slabs, 3 runs (at most 128 atoms): from 2.6 min (1 face) to 8.5 min (13 faces) on 16 vCPUs (Intel Xeon), summing to 14 min.", "r²SCAN relaxation in a fixed cell, 6 runs (cell with vacuum): from 21 s (30 atoms, 12 k-points, 10 steps) to 31 s (60 atoms, 8 k-points, 9 steps) on 16 vCPUs (AMD EPYC), summing to 2.7 min.", "r²SCAN single point, 8 runs: from 7 s (20 atoms, 75 k-points) to 32 s (80 atoms, 15 k-points, cell with vacuum) on 16 vCPUs (AMD EPYC), summing to 2.2 min.", "r²SCAN single point, 4 runs: from 8 s (10 atoms, 140 k-points) to 22 s (40 atoms, 6 k-points, cell with vacuum) on 4 vCPUs (AMD EPYC), summing to 54 s.", "r²SCAN single point with band energies, 3 runs (bands at 29 k-points, cell with vacuum): from 45 s (60 atoms, 15 k-points) to 66 s (80 atoms, 15 k-points) on 16 vCPUs (AMD EPYC), summing to 2.6 min.", "r²SCAN single point with band energies, 2 runs (10 atoms, bands at 1 k-point): 5 s (4×4×4 k-mesh) and 5 s (81 k-points) on 4 vCPUs (AMD EPYC).", "HSE06 single point with band energies (10 atoms, 4×4×4 k-mesh, bands at 2 k-points): 13 s on 16 vCPUs (AMD EPYC).", "HSE06 single point, 3 runs (6 k-points, cell with vacuum): from 32 s (30 atoms) to 56 s (60 atoms) on 16 vCPUs (AMD EPYC), summing to 2.1 min.", "Together these used 6.6 vCPU-hours.", "These runs were for 3 cuts of its faces together."]}}